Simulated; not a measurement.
{"series": "A molecule parts over two of the surface's atoms (the etchant: HF; the proton's relay: none; the atoms to which its halves are drawn: a cation and OH)", "what_changes": "the surface and its site", "about": "These values are gathered from the members' own records, and the series may have further members that aren't given here. A pair of members is compared in the methods that have both. The methods disagree on it if two put it in opposite orders, each by more than any stated margin, and it's otherwise too close to tell if one is within that margin. Signs are counted likewise. A percentage is null where the mean size is within the margin. Agreement between methods doesn't show that they're right.", "quantities": [{"quantity": "the barrier from the lowest earlier minimum on the surface to the saddle, in eV", "methods_and_checks": [{"for": ["AlN(0001), with OH on three in four of the top Al atoms and H₂O on the rest; Al and OH", "GaAs(110), with one OH on each top Ga and one H on each top As; Ga and OH", "GaN(0001), with OH on three in four of the top Ga atoms and H₂O on the rest; Ga and OH", "aminated monoclinic HfO₂(001), with 3.8 bridging NH₂ and 3.8 bridging OH per nm²; Hf and OH", "amorphous Al₂O₃ with 7.2 OH per nm²; Al and OH", "amorphous HfO₂ with 6.7 OH per nm²; Hf and OH", "amorphous InGaZnO₄ with 6.9 OH per nm²; Ga and OH", "amorphous InGaZnO₄ with 6.9 OH per nm²; In and OH", "amorphous InGaZnO₄ with 6.9 OH per nm²; Zn and OH", "hydroxylated anatase TiO₂(001), with 4.7 terminal OH per nm²; Ti and OH", "hydroxylated monoclinic HfO₂(-111), with 2.3 terminal OH and 2.3 bridging OH per nm²; Hf and OH", "hydroxylated monoclinic HfO₂(-111), with 2.3 terminal OH, 2.3 bridging OH and 2.3 H₂O per nm²; Hf and OH", "hydroxylated monoclinic HfO₂(001), with 7.6 bridging OH per nm²; Hf and OH", "hydroxylated monoclinic ZrO₂(-111), with 4.5 bridging OH per nm²; Zr and OH", "hydroxylated monoclinic ZrO₂(001), with 7.5 bridging OH per nm²; Zr and OH", "hydroxylated tetragonal SrTiO₃(001), SrO-ended, with 3.3 OH that bridge two Sr and 3.3 lattice OH per nm²; Sr and OH", "hydroxylated tetragonal SrTiO₃(001), SrO-ended, with 3.3 OH that bridge two Sr and 3.3 lattice OH per nm²; Ti and OH", "hydroxylated wurtzite ZnO(0001), with 5.6 bridging OH per nm²; Zn and OH", "hydroxylated α-Al₂O₃(0001), with 15.3 bridging OH per nm²; Al and OH", "hydroxylated α-Al₂O₃(0001), with 5.1 terminal OH and 5.1 bridging OH per nm²; Al and OH"], "about": "Plane-wave PAW DFT on slabs in the DFT code, with no zero-point terms. A learned potential proposed the structures, r²SCAN+rVV10 converged them, and any other method is a single point on those. This sort of step hasn't been checked against measurements. Where 17 saddles from the same search were set against experiments, mostly for small molecules on silicon and metals, r²SCAN+rVV10's energy from the gas was off by 0.38 eV on average (70% of their mean size), and too low in 16. RPBE has no dispersion term, so can put a state that dispersion binds, as it does a large adsorbed molecule, far too high. The methods' agreement is therefore also counted without it."}, {"for": ["TiN(111), with a full layer of O in the places of the next N, and H on one O in three; Ti and OH"], "about": "Plane-wave PAW DFT on slabs in the DFT code, with no zero-point terms. A learned potential proposed the structures, r²SCAN+rVV10 converged them, and any other method is a single point on those. This sort of step hasn't been checked against measurements. Where 17 saddles from the same search were set against experiments, mostly for small molecules on silicon and metals, r²SCAN+rVV10's energy from the gas was off by 0.38 eV on average (70% of their mean size), and too low in 16. In a related check of 14 measured bonds of H, O, Cl and I atoms to metals, r²SCAN+rVV10 overbound by a mean 12% (28% in the four with a halogen), where RPBE erred by 5%. RPBE has no dispersion term, so can put a state that dispersion binds, as it does a large adsorbed molecule, far too high. The methods' agreement is therefore also counted without it."}], "members": [{"member": "AlN(0001), with OH on three in four of the top Al atoms and H₂O on the rest; Al and OH", "note": "Its own record lists a doubt.", "r²SCAN+rVV10": 0.59, "HSE06-D3(BJ)": 0.61, "rev-vdW-DF2": 0.59, "RPBE": 0.74, "ωB97M-V": 0.59}, {"member": "GaAs(110), with one OH on each top Ga and one H on each top As; Ga and OH", "r²SCAN+rVV10": 0.31, "HSE06-D3(BJ)": 0.41, "rev-vdW-DF2": 0.33, "RPBE": 0.55, "ωB97M-V": 0.35}, {"member": "GaN(0001), with OH on three in four of the top Ga atoms and H₂O on the rest; Ga and OH", "note": "Only a later part of the step has a saddle."}, {"member": "TiN(111), with a full layer of O in the places of the next N, and H on one O in three; Ti and OH", "note": "Its own record lists a doubt.", "r²SCAN+rVV10": 1.87, "rev-vdW-DF2": 1.91, "RPBE": 1.98}, {"member": "aminated monoclinic HfO₂(001), with 3.8 bridging NH₂ and 3.8 bridging OH per nm²; Hf and OH", "note": "No H₂O forms on this path, since its O passes an old proton on as it takes the new one, so the path only splits the acid."}, {"member": "amorphous Al₂O₃ with 7.2 OH per nm²; Al and OH", "note": "Its own record lists a doubt.", "r²SCAN+rVV10": 0.24, "HSE06-D3(BJ)": 0.32, "rev-vdW-DF2": 0.32, "RPBE": 0.46, "ωB97M-V": 0.3}, {"member": "amorphous HfO₂ with 6.7 OH per nm²; Hf and OH", "note": "Its own record lists a doubt.", "r²SCAN+rVV10": 0.32, "HSE06-D3(BJ)": 0.27, "rev-vdW-DF2": 0.23, "RPBE": 0.37, "ωB97M-V": 0.29}, {"member": "amorphous InGaZnO₄ with 6.9 OH per nm²; Ga and OH", "note": "Its own record lists a doubt. It counts from an adsorbed form off the path, in which the gas lies 5.5 Å from the nearest of the surface's reacting atoms, and 0.05 eV of it in r²SCAN+rVV10 is only the rise from there to the path's start.", "r²SCAN+rVV10": 0.22, "HSE06-D3(BJ)": 0.45, "rev-vdW-DF2": 0.41, "RPBE": 0.84, "ωB97M-V": 0.19}, {"member": "amorphous InGaZnO₄ with 6.9 OH per nm²; In and OH", "note": "Only a later part of the step has a saddle. Its path starts after some of the surface's atoms have changed their bonds, whose barrier wasn't calculated."}, {"member": "amorphous InGaZnO₄ with 6.9 OH per nm²; Zn and OH", "note": "Only a part of the step has a saddle."}, {"member": "hydroxylated anatase TiO₂(001), with 4.7 terminal OH per nm²; Ti and OH", "note": "Its own record lists a doubt.", "r²SCAN+rVV10": 0.39, "HSE06-D3(BJ)": 0.57, "rev-vdW-DF2": 0.47, "RPBE": 0.75, "ωB97M-V": 0.5}, {"member": "hydroxylated monoclinic HfO₂(-111), with 2.3 terminal OH and 2.3 bridging OH per nm²; Hf and OH", "note": "Only a later part of the step has a saddle."}, {"member": "hydroxylated monoclinic HfO₂(-111), with 2.3 terminal OH, 2.3 bridging OH and 2.3 H₂O per nm²; Hf and OH", "r²SCAN+rVV10": 0.09, "HSE06-D3(BJ)": 0.16, "rev-vdW-DF2": 0.17, "RPBE": 0.24, "ωB97M-V": 0.1}, {"member": "hydroxylated monoclinic HfO₂(001), with 7.6 bridging OH per nm²; Hf and OH", "note": "Its own record lists a doubt. It counts from the gas bound at another site. DFT also found a path with no barrier, whose end or products lie higher.", "r²SCAN+rVV10": 0.29, "HSE06-D3(BJ)": 0.28, "rev-vdW-DF2": 0.3, "RPBE": 0.31, "ωB97M-V": 0.36}, {"member": "hydroxylated monoclinic ZrO₂(-111), with 4.5 bridging OH per nm²; Zr and OH", "note": "A path with no barrier was found."}, {"member": "hydroxylated monoclinic ZrO₂(001), with 7.5 bridging OH per nm²; Zr and OH", "note": "DFT also found a path with no barrier, whose end or products lie higher. It counts from an adsorbed form off the path, and 0.13 eV of it in r²SCAN+rVV10 is only the rise from there to the path's start.", "r²SCAN+rVV10": 0.14, "HSE06-D3(BJ)": 0.25, "rev-vdW-DF2": 0.18, "RPBE": 0.29, "ωB97M-V": 0.18}, {"member": "hydroxylated tetragonal SrTiO₃(001), SrO-ended, with 3.3 OH that bridge two Sr and 3.3 lattice OH per nm²; Sr and OH", "note": "A path with no barrier was found."}, {"member": "hydroxylated tetragonal SrTiO₃(001), SrO-ended, with 3.3 OH that bridge two Sr and 3.3 lattice OH per nm²; Ti and OH", "note": "No path was found."}, {"member": "hydroxylated wurtzite ZnO(0001), with 5.6 bridging OH per nm²; Zn and OH", "note": "Its own record lists a doubt. Its path starts with one bond already parted, for which no saddle was located. Its path starts after some of the surface's atoms have changed their bonds, whose barrier wasn't calculated.", "r²SCAN+rVV10": 0.19, "HSE06-D3(BJ)": 0.26, "rev-vdW-DF2": 0.22, "RPBE": 0.25, "ωB97M-V": 0.17}, {"member": "hydroxylated α-Al₂O₃(0001), with 15.3 bridging OH per nm²; Al and OH", "note": "Its own record lists a doubt.", "r²SCAN+rVV10": 2.04, "HSE06-D3(BJ)": 1.95, "rev-vdW-DF2": 1.83, "RPBE": 1.5, "ωB97M-V": 2.1}, {"member": "hydroxylated α-Al₂O₃(0001), with 5.1 terminal OH and 5.1 bridging OH per nm²; Al and OH", "r²SCAN+rVV10": 0.19, "HSE06-D3(BJ)": 0.22, "rev-vdW-DF2": 0.2, "RPBE": 0.24, "ωB97M-V": 0.23}], "agreement": {"margin": 0.03, "all methods but RPBE": {"on_each_member's_sign": {"agree": 13, "disagree": 0}, "on_each_pair's_order": {"agree": 54, "disagree": 9, "too_close_to_tell": 15}}, "all methods": {"on_each_member's_sign": {"agree": 13, "disagree": 0}, "on_each_pair's_order": {"agree": 50, "disagree": 14, "too_close_to_tell": 14}}, "rev-vdW-DF2 against r²SCAN+rVV10": {"on_each_member's_sign": {"agree": 13, "disagree": 0}, "on_each_pair's_order": {"agree": 59, "disagree": 5, "too_close_to_tell": 14}, "mean_difference": 0.0215, "mean_absolute_difference_as_percent_of_the_mean_size": 12.8, "mean_absolute_difference_in_changes_between_members_as_percent_of_their_mean_size": 16.9}, "HSE06-D3(BJ) against r²SCAN+rVV10": {"on_each_member's_sign": {"agree": 12, "disagree": 0}, "on_each_pair's_order": {"agree": 48, "disagree": 5, "too_close_to_tell": 13}, "mean_difference": 0.0617, "mean_absolute_difference_as_percent_of_the_mean_size": 20.8, "mean_absolute_difference_in_changes_between_members_as_percent_of_their_mean_size": 25.0}, "ωB97M-V against r²SCAN+rVV10": {"on_each_member's_sign": {"agree": 12, "disagree": 0}, "on_each_pair's_order": {"agree": 56, "disagree": 0, "too_close_to_tell": 10}, "mean_difference": 0.0292, "mean_absolute_difference_as_percent_of_the_mean_size": 10.2, "mean_absolute_difference_in_changes_between_members_as_percent_of_their_mean_size": 12.2}, "RPBE against r²SCAN+rVV10": {"on_each_member's_sign": {"agree": 13, "disagree": 0}, "on_each_pair's_order": {"agree": 57, "disagree": 10, "too_close_to_tell": 11}, "mean_difference": 0.126, "mean_absolute_difference_as_percent_of_the_mean_size": 39.5, "mean_absolute_difference_in_changes_between_members_as_percent_of_their_mean_size": 44.5}}}, {"quantity": "the largest rise on the whole way from the reactants to the products, any desorption included, in eV", "methods_and_checks": [{"for": ["AlN(0001), with OH on three in four of the top Al atoms and H₂O on the rest; Al and OH", "GaAs(110), with one OH on each top Ga and one H on each top As; Ga and OH", "GaN(0001), with OH on three in four of the top Ga atoms and H₂O on the rest; Ga and OH", "aminated monoclinic HfO₂(001), with 3.8 bridging NH₂ and 3.8 bridging OH per nm²; Hf and OH", "amorphous Al₂O₃ with 7.2 OH per nm²; Al and OH", "amorphous HfO₂ with 6.7 OH per nm²; Hf and OH", "amorphous InGaZnO₄ with 6.9 OH per nm²; Ga and OH", "amorphous InGaZnO₄ with 6.9 OH per nm²; In and OH", "amorphous InGaZnO₄ with 6.9 OH per nm²; Zn and OH", "hydroxylated anatase TiO₂(001), with 4.7 terminal OH per nm²; Ti and OH", "hydroxylated monoclinic HfO₂(-111), with 2.3 terminal OH and 2.3 bridging OH per nm²; Hf and OH", "hydroxylated monoclinic HfO₂(-111), with 2.3 terminal OH, 2.3 bridging OH and 2.3 H₂O per nm²; Hf and OH", "hydroxylated monoclinic HfO₂(001), with 7.6 bridging OH per nm²; Hf and OH", "hydroxylated monoclinic ZrO₂(-111), with 4.5 bridging OH per nm²; Zr and OH", "hydroxylated monoclinic ZrO₂(001), with 7.5 bridging OH per nm²; Zr and OH", "hydroxylated tetragonal SrTiO₃(001), SrO-ended, with 3.3 OH that bridge two Sr and 3.3 lattice OH per nm²; Sr and OH", "hydroxylated tetragonal SrTiO₃(001), SrO-ended, with 3.3 OH that bridge two Sr and 3.3 lattice OH per nm²; Ti and OH", "hydroxylated wurtzite ZnO(0001), with 5.6 bridging OH per nm²; Zn and OH", "hydroxylated α-Al₂O₃(0001), with 15.3 bridging OH per nm²; Al and OH", "hydroxylated α-Al₂O₃(0001), with 5.1 terminal OH and 5.1 bridging OH per nm²; Al and OH"], "about": "Plane-wave PAW DFT on slabs in the DFT code, with no zero-point terms. A learned potential proposed the structures, r²SCAN+rVV10 converged them, and any other method is a single point on those. This sort of step hasn't been checked against measurements. Where 17 saddles from the same search were set against experiments, mostly for small molecules on silicon and metals, r²SCAN+rVV10's energy from the gas was off by 0.38 eV on average (70% of their mean size), and too low in 16. RPBE has no dispersion term, so can put a state that dispersion binds, as it does a large adsorbed molecule, far too high. The methods' agreement is therefore also counted without it."}, {"for": ["TiN(111), with a full layer of O in the places of the next N, and H on one O in three; Ti and OH"], "about": "Plane-wave PAW DFT on slabs in the DFT code, with no zero-point terms. A learned potential proposed the structures, r²SCAN+rVV10 converged them, and any other method is a single point on those. This sort of step hasn't been checked against measurements. Where 17 saddles from the same search were set against experiments, mostly for small molecules on silicon and metals, r²SCAN+rVV10's energy from the gas was off by 0.38 eV on average (70% of their mean size), and too low in 16. In a related check of 14 measured bonds of H, O, Cl and I atoms to metals, r²SCAN+rVV10 overbound by a mean 12% (28% in the four with a halogen), where RPBE erred by 5%. RPBE has no dispersion term, so can put a state that dispersion binds, as it does a large adsorbed molecule, far too high. The methods' agreement is therefore also counted without it."}], "members": [{"member": "AlN(0001), with OH on three in four of the top Al atoms and H₂O on the rest; Al and OH", "note": "Its own record lists a doubt. Once what leaves is taken away, F133 moves by 2.4 Å and bonds to Al88. No path with both motions was calculated, and one may rise higher.", "r²SCAN+rVV10": 0.59, "HSE06-D3(BJ)": 0.61, "rev-vdW-DF2": 0.59, "RPBE": 0.74, "ωB97M-V": 0.59}, {"member": "GaAs(110), with one OH on each top Ga and one H on each top As; Ga and OH", "r²SCAN+rVV10": 0.6, "HSE06-D3(BJ)": 0.5, "rev-vdW-DF2": 0.46, "RPBE": 0.55, "ωB97M-V": 0.5}, {"member": "GaN(0001), with OH on three in four of the top Ga atoms and H₂O on the rest; Ga and OH", "note": "Only a later part of the step has a saddle."}, {"member": "TiN(111), with a full layer of O in the places of the next N, and H on one O in three; Ti and OH", "note": "Its own record lists a doubt.", "r²SCAN+rVV10": 1.87, "rev-vdW-DF2": 1.91, "RPBE": 1.98}, {"member": "aminated monoclinic HfO₂(001), with 3.8 bridging NH₂ and 3.8 bridging OH per nm²; Hf and OH", "note": "No H₂O forms on this path, since its O passes an old proton on as it takes the new one, so the path only splits the acid."}, {"member": "amorphous Al₂O₃ with 7.2 OH per nm²; Al and OH", "note": "Its own record lists a doubt. In r²SCAN+rVV10 its surface after the step lies 0.70 eV above the lowest product found, so a better way to the gas may need up to that much less.", "r²SCAN+rVV10": 0.96, "HSE06-D3(BJ)": 0.9, "rev-vdW-DF2": 1.09, "RPBE": 1.09, "ωB97M-V": 0.94}, {"member": "amorphous HfO₂ with 6.7 OH per nm²; Hf and OH", "note": "Its own record lists a doubt. In r²SCAN+rVV10 its surface after the step lies 0.17 eV above the lowest product found, so a better way to the gas may need up to that much less.", "r²SCAN+rVV10": 0.97, "HSE06-D3(BJ)": 0.85, "rev-vdW-DF2": 0.83, "RPBE": 0.37, "ωB97M-V": 0.94}, {"member": "amorphous InGaZnO₄ with 6.9 OH per nm²; Ga and OH", "note": "Its own record lists a doubt.", "r²SCAN+rVV10": 0.8, "HSE06-D3(BJ)": 0.63, "rev-vdW-DF2": 0.61, "RPBE": 0.84, "ωB97M-V": 0.71}, {"member": "amorphous InGaZnO₄ with 6.9 OH per nm²; In and OH", "note": "Only a later part of the step has a saddle. Its path starts after some of the surface's atoms have changed their bonds, whose barrier wasn't calculated."}, {"member": "amorphous InGaZnO₄ with 6.9 OH per nm²; Zn and OH", "note": "Its own record lists a doubt. In r²SCAN+rVV10 its surface after the step lies 0.56 eV above the lowest product found, so a better way to the gas may need up to that much less.", "r²SCAN+rVV10": 1.57, "HSE06-D3(BJ)": 1.44, "rev-vdW-DF2": 1.38, "RPBE": 0.95, "ωB97M-V": 1.5}, {"member": "hydroxylated anatase TiO₂(001), with 4.7 terminal OH per nm²; Ti and OH", "note": "Its own record lists a doubt. In r²SCAN+rVV10 its surface after the step lies 1.46 eV above the lowest product found, so a better way to the gas may need up to that much less.", "r²SCAN+rVV10": 1.75, "HSE06-D3(BJ)": 2.09, "rev-vdW-DF2": 1.76, "RPBE": 1.72, "ωB97M-V": 1.67}, {"member": "hydroxylated monoclinic HfO₂(-111), with 2.3 terminal OH and 2.3 bridging OH per nm²; Hf and OH", "note": "Only a later part of the step has a saddle."}, {"member": "hydroxylated monoclinic HfO₂(-111), with 2.3 terminal OH, 2.3 bridging OH and 2.3 H₂O per nm²; Hf and OH", "note": "In r²SCAN+rVV10 its surface after the step lies 0.17 eV above the lowest product found, so a better way to the gas may need up to that much less.", "r²SCAN+rVV10": 1.18, "HSE06-D3(BJ)": 1.07, "rev-vdW-DF2": 1.01, "RPBE": 0.38, "ωB97M-V": 1.12}, {"member": "hydroxylated monoclinic HfO₂(001), with 7.6 bridging OH per nm²; Hf and OH", "note": "Its own record lists a doubt. DFT also found a path with no barrier, whose end or products lie higher. In r²SCAN+rVV10 its surface after the step lies 0.23 eV above the lowest product found, so a better way to the gas may need up to that much less. Once what leaves is taken away, F121 moves by 1.6 Å and bonds to Hf98. No path with both motions was calculated, and one may rise higher.", "r²SCAN+rVV10": 0.67, "HSE06-D3(BJ)": 0.6, "rev-vdW-DF2": 0.56, "RPBE": 0.31, "ωB97M-V": 0.56}, {"member": "hydroxylated monoclinic ZrO₂(-111), with 4.5 bridging OH per nm²; Zr and OH", "note": "A path with no barrier was found. The rise from the adsorbed complex is unknown."}, {"member": "hydroxylated monoclinic ZrO₂(001), with 7.5 bridging OH per nm²; Zr and OH", "note": "DFT also found a path with no barrier, whose end or products lie higher. In r²SCAN+rVV10 its surface after the step lies 0.18 eV above the lowest product found, so a better way to the gas may need up to that much less. Once what leaves is taken away, F121 moves by 1.5 Å and bonds to Zr100. No path with both motions was calculated, and one may rise higher.", "r²SCAN+rVV10": 0.6, "HSE06-D3(BJ)": 0.54, "rev-vdW-DF2": 0.5, "RPBE": 0.29, "ωB97M-V": 0.52}, {"member": "hydroxylated tetragonal SrTiO₃(001), SrO-ended, with 3.3 OH that bridge two Sr and 3.3 lattice OH per nm²; Sr and OH", "note": "No saddle was found. Its own record lists a doubt. In r²SCAN+rVV10 its surface after the step lies 0.74 eV above the lowest product found, so a better way to the gas may need up to that much less.", "r²SCAN+rVV10": 1.37, "HSE06-D3(BJ)": 1.33, "rev-vdW-DF2": 1.23, "RPBE": 0.69, "ωB97M-V": 1.3}, {"member": "hydroxylated tetragonal SrTiO₃(001), SrO-ended, with 3.3 OH that bridge two Sr and 3.3 lattice OH per nm²; Ti and OH", "note": "No path was found."}, {"member": "hydroxylated wurtzite ZnO(0001), with 5.6 bridging OH per nm²; Zn and OH", "note": "Its own record lists a doubt. Its path starts with one bond already parted, for which no saddle was located. Its path starts after some of the surface's atoms have changed their bonds, whose barrier wasn't calculated.", "r²SCAN+rVV10": 0.98, "HSE06-D3(BJ)": 1.01, "rev-vdW-DF2": 0.94, "RPBE": 0.62, "ωB97M-V": 0.91}, {"member": "hydroxylated α-Al₂O₃(0001), with 15.3 bridging OH per nm²; Al and OH", "note": "Its own record lists a doubt.", "r²SCAN+rVV10": 2.04, "HSE06-D3(BJ)": 1.95, "rev-vdW-DF2": 1.83, "RPBE": 1.5, "ωB97M-V": 2.1}, {"member": "hydroxylated α-Al₂O₃(0001), with 5.1 terminal OH and 5.1 bridging OH per nm²; Al and OH", "r²SCAN+rVV10": 0.97, "HSE06-D3(BJ)": 0.83, "rev-vdW-DF2": 0.84, "RPBE": 0.28, "ωB97M-V": 0.91}], "agreement": {"margin": 0.03, "all methods but RPBE": {"on_each_member's_sign": {"agree": 15, "disagree": 0}, "on_each_pair's_order": {"agree": 90, "disagree": 4, "too_close_to_tell": 11}}, "all methods": {"on_each_member's_sign": {"agree": 15, "disagree": 0}, "on_each_pair's_order": {"agree": 69, "disagree": 23, "too_close_to_tell": 13}}, "rev-vdW-DF2 against r²SCAN+rVV10": {"on_each_member's_sign": {"agree": 15, "disagree": 0}, "on_each_pair's_order": {"agree": 92, "disagree": 2, "too_close_to_tell": 11}, "mean_difference": -0.092, "mean_absolute_difference_as_percent_of_the_mean_size": 10.3, "mean_absolute_difference_in_changes_between_members_as_percent_of_their_mean_size": 20.0}, "HSE06-D3(BJ) against r²SCAN+rVV10": {"on_each_member's_sign": {"agree": 14, "disagree": 0}, "on_each_pair's_order": {"agree": 78, "disagree": 1, "too_close_to_tell": 12}, "mean_difference": -0.05, "mean_absolute_difference_as_percent_of_the_mean_size": 9.8, "mean_absolute_difference_in_changes_between_members_as_percent_of_their_mean_size": 22.9}, "ωB97M-V against r²SCAN+rVV10": {"on_each_member's_sign": {"agree": 14, "disagree": 0}, "on_each_pair's_order": {"agree": 81, "disagree": 0, "too_close_to_tell": 10}, "mean_difference": -0.0557, "mean_absolute_difference_as_percent_of_the_mean_size": 6.0, "mean_absolute_difference_in_changes_between_members_as_percent_of_their_mean_size": 9.4}, "RPBE against r²SCAN+rVV10": {"on_each_member's_sign": {"agree": 15, "disagree": 0}, "on_each_pair's_order": {"agree": 71, "disagree": 21, "too_close_to_tell": 13}, "mean_difference": -0.307, "mean_absolute_difference_as_percent_of_the_mean_size": 32.3, "mean_absolute_difference_in_changes_between_members_as_percent_of_their_mean_size": 71.4}}}, {"quantity": "the saddle's energy from the gas, in eV", "methods_and_checks": [{"for": ["AlN(0001), with OH on three in four of the top Al atoms and H₂O on the rest; Al and OH", "GaAs(110), with one OH on each top Ga and one H on each top As; Ga and OH", "GaN(0001), with OH on three in four of the top Ga atoms and H₂O on the rest; Ga and OH", "aminated monoclinic HfO₂(001), with 3.8 bridging NH₂ and 3.8 bridging OH per nm²; Hf and OH", "amorphous Al₂O₃ with 7.2 OH per nm²; Al and OH", "amorphous HfO₂ with 6.7 OH per nm²; Hf and OH", "amorphous InGaZnO₄ with 6.9 OH per nm²; Ga and OH", "amorphous InGaZnO₄ with 6.9 OH per nm²; In and OH", "amorphous InGaZnO₄ with 6.9 OH per nm²; Zn and OH", "hydroxylated anatase TiO₂(001), with 4.7 terminal OH per nm²; Ti and OH", "hydroxylated monoclinic HfO₂(-111), with 2.3 terminal OH and 2.3 bridging OH per nm²; Hf and OH", "hydroxylated monoclinic HfO₂(-111), with 2.3 terminal OH, 2.3 bridging OH and 2.3 H₂O per nm²; Hf and OH", "hydroxylated monoclinic HfO₂(001), with 7.6 bridging OH per nm²; Hf and OH", "hydroxylated monoclinic ZrO₂(-111), with 4.5 bridging OH per nm²; Zr and OH", "hydroxylated monoclinic ZrO₂(001), with 7.5 bridging OH per nm²; Zr and OH", "hydroxylated tetragonal SrTiO₃(001), SrO-ended, with 3.3 OH that bridge two Sr and 3.3 lattice OH per nm²; Sr and OH", "hydroxylated tetragonal SrTiO₃(001), SrO-ended, with 3.3 OH that bridge two Sr and 3.3 lattice OH per nm²; Ti and OH", "hydroxylated wurtzite ZnO(0001), with 5.6 bridging OH per nm²; Zn and OH", "hydroxylated α-Al₂O₃(0001), with 15.3 bridging OH per nm²; Al and OH", "hydroxylated α-Al₂O₃(0001), with 5.1 terminal OH and 5.1 bridging OH per nm²; Al and OH"], "about": "Plane-wave PAW DFT on slabs in the DFT code, with no zero-point terms. A learned potential proposed the structures, r²SCAN+rVV10 converged them, and any other method is a single point on those. This sort of step hasn't been checked against measurements. Where 17 saddles from the same search were set against experiments, mostly for small molecules on silicon and metals, r²SCAN+rVV10's energy from the gas was off by 0.38 eV on average (70% of their mean size), and too low in 16. RPBE has no dispersion term, so can put a state that dispersion binds, as it does a large adsorbed molecule, far too high. The methods' agreement is therefore also counted without it."}, {"for": ["TiN(111), with a full layer of O in the places of the next N, and H on one O in three; Ti and OH"], "about": "Plane-wave PAW DFT on slabs in the DFT code, with no zero-point terms. A learned potential proposed the structures, r²SCAN+rVV10 converged them, and any other method is a single point on those. This sort of step hasn't been checked against measurements. Where 17 saddles from the same search were set against experiments, mostly for small molecules on silicon and metals, r²SCAN+rVV10's energy from the gas was off by 0.38 eV on average (70% of their mean size), and too low in 16. In a related check of 14 measured bonds of H, O, Cl and I atoms to metals, r²SCAN+rVV10 overbound by a mean 12% (28% in the four with a halogen), where RPBE erred by 5%. RPBE has no dispersion term, so can put a state that dispersion binds, as it does a large adsorbed molecule, far too high. The methods' agreement is therefore also counted without it."}], "members": [{"member": "AlN(0001), with OH on three in four of the top Al atoms and H₂O on the rest; Al and OH", "note": "Its own record lists a doubt.", "r²SCAN+rVV10": -0.3, "HSE06-D3(BJ)": -0.21, "rev-vdW-DF2": -0.23, "RPBE": 0.27, "ωB97M-V": -0.13}, {"member": "GaAs(110), with one OH on each top Ga and one H on each top As; Ga and OH", "r²SCAN+rVV10": -0.59, "HSE06-D3(BJ)": -0.44, "rev-vdW-DF2": -0.51, "RPBE": 0.05, "ωB97M-V": -0.45}, {"member": "GaN(0001), with OH on three in four of the top Ga atoms and H₂O on the rest; Ga and OH", "note": "Only a later part of the step has a saddle."}, {"member": "TiN(111), with a full layer of O in the places of the next N, and H on one O in three; Ti and OH", "note": "Its own record lists a doubt.", "r²SCAN+rVV10": 1.19, "rev-vdW-DF2": 1.29, "RPBE": 1.64}, {"member": "aminated monoclinic HfO₂(001), with 3.8 bridging NH₂ and 3.8 bridging OH per nm²; Hf and OH", "note": "No H₂O forms on this path, since its O passes an old proton on as it takes the new one, so the path only splits the acid."}, {"member": "amorphous Al₂O₃ with 7.2 OH per nm²; Al and OH", "note": "Its own record lists a doubt.", "r²SCAN+rVV10": -0.75, "HSE06-D3(BJ)": -0.63, "rev-vdW-DF2": -0.58, "RPBE": -0.16, "ωB97M-V": -0.6}, {"member": "amorphous HfO₂ with 6.7 OH per nm²; Hf and OH", "note": "Its own record lists a doubt.", "r²SCAN+rVV10": -0.85, "HSE06-D3(BJ)": -0.74, "rev-vdW-DF2": -0.75, "RPBE": -0.26, "ωB97M-V": -0.7}, {"member": "amorphous InGaZnO₄ with 6.9 OH per nm²; Ga and OH", "note": "Its own record lists a doubt.", "r²SCAN+rVV10": -0.75, "HSE06-D3(BJ)": -0.49, "rev-vdW-DF2": -0.52, "RPBE": 0.17, "ωB97M-V": -0.64}, {"member": "amorphous InGaZnO₄ with 6.9 OH per nm²; In and OH", "note": "Only a later part of the step has a saddle. Its path starts after some of the surface's atoms have changed their bonds, whose barrier wasn't calculated."}, {"member": "amorphous InGaZnO₄ with 6.9 OH per nm²; Zn and OH", "note": "Only a part of the step has a saddle."}, {"member": "hydroxylated anatase TiO₂(001), with 4.7 terminal OH per nm²; Ti and OH", "note": "Its own record lists a doubt.", "r²SCAN+rVV10": -0.36, "HSE06-D3(BJ)": -0.14, "rev-vdW-DF2": -0.23, "RPBE": 0.31, "ωB97M-V": -0.14}, {"member": "hydroxylated monoclinic HfO₂(-111), with 2.3 terminal OH and 2.3 bridging OH per nm²; Hf and OH", "note": "Only a later part of the step has a saddle."}, {"member": "hydroxylated monoclinic HfO₂(-111), with 2.3 terminal OH, 2.3 bridging OH and 2.3 H₂O per nm²; Hf and OH", "r²SCAN+rVV10": -0.72, "HSE06-D3(BJ)": -0.62, "rev-vdW-DF2": -0.59, "RPBE": -0.23, "ωB97M-V": -0.61}, {"member": "hydroxylated monoclinic HfO₂(001), with 7.6 bridging OH per nm²; Hf and OH", "note": "Its own record lists a doubt. DFT also found a path with no barrier, whose end or products lie higher.", "r²SCAN+rVV10": -0.5, "HSE06-D3(BJ)": -0.35, "rev-vdW-DF2": -0.38, "RPBE": 0.07, "ωB97M-V": -0.35}, {"member": "hydroxylated monoclinic ZrO₂(-111), with 4.5 bridging OH per nm²; Zr and OH", "note": "A path with no barrier was found."}, {"member": "hydroxylated monoclinic ZrO₂(001), with 7.5 bridging OH per nm²; Zr and OH", "note": "DFT also found a path with no barrier, whose end or products lie higher.", "r²SCAN+rVV10": -0.56, "HSE06-D3(BJ)": -0.41, "rev-vdW-DF2": -0.44, "RPBE": 0.01, "ωB97M-V": -0.4}, {"member": "hydroxylated tetragonal SrTiO₃(001), SrO-ended, with 3.3 OH that bridge two Sr and 3.3 lattice OH per nm²; Sr and OH", "note": "A path with no barrier was found."}, {"member": "hydroxylated tetragonal SrTiO₃(001), SrO-ended, with 3.3 OH that bridge two Sr and 3.3 lattice OH per nm²; Ti and OH", "note": "No path was found."}, {"member": "hydroxylated wurtzite ZnO(0001), with 5.6 bridging OH per nm²; Zn and OH", "note": "Its own record lists a doubt. Its path starts with one bond already parted, for which no saddle was located. Its path starts after some of the surface's atoms have changed their bonds, whose barrier wasn't calculated.", "r²SCAN+rVV10": -1.24, "HSE06-D3(BJ)": -1.16, "rev-vdW-DF2": -1.09, "RPBE": -0.82, "ωB97M-V": -1.16}, {"member": "hydroxylated α-Al₂O₃(0001), with 15.3 bridging OH per nm²; Al and OH", "note": "Its own record lists a doubt.", "r²SCAN+rVV10": 1.08, "HSE06-D3(BJ)": 1.06, "rev-vdW-DF2": 0.94, "RPBE": 0.94, "ωB97M-V": 1.26}, {"member": "hydroxylated α-Al₂O₃(0001), with 5.1 terminal OH and 5.1 bridging OH per nm²; Al and OH", "r²SCAN+rVV10": -0.73, "HSE06-D3(BJ)": -0.61, "rev-vdW-DF2": -0.65, "RPBE": -0.22, "ωB97M-V": -0.56}], "agreement": {"margin": 0.03, "all methods but RPBE": {"on_each_member's_sign": {"agree": 13, "disagree": 0}, "on_each_pair's_order": {"agree": 69, "disagree": 5, "too_close_to_tell": 4}}, "all methods": {"on_each_member's_sign": {"agree": 7, "disagree": 5, "too_close_to_tell": 1}, "on_each_pair's_order": {"agree": 65, "disagree": 9, "too_close_to_tell": 4}}, "rev-vdW-DF2 against r²SCAN+rVV10": {"on_each_member's_sign": {"agree": 13, "disagree": 0}, "on_each_pair's_order": {"agree": 69, "disagree": 0, "too_close_to_tell": 9}, "mean_difference": 0.103, "mean_absolute_difference_as_percent_of_the_mean_size": 16.8, "mean_absolute_difference_in_changes_between_members_as_percent_of_their_mean_size": 11.6}, "HSE06-D3(BJ) against r²SCAN+rVV10": {"on_each_member's_sign": {"agree": 12, "disagree": 0}, "on_each_pair's_order": {"agree": 58, "disagree": 1, "too_close_to_tell": 7}, "mean_difference": 0.128, "mean_absolute_difference_as_percent_of_the_mean_size": 18.6, "mean_absolute_difference_in_changes_between_members_as_percent_of_their_mean_size": 14.6}, "ωB97M-V against r²SCAN+rVV10": {"on_each_member's_sign": {"agree": 12, "disagree": 0}, "on_each_pair's_order": {"agree": 58, "disagree": 0, "too_close_to_tell": 8}, "mean_difference": 0.149, "mean_absolute_difference_as_percent_of_the_mean_size": 21.2, "mean_absolute_difference_in_changes_between_members_as_percent_of_their_mean_size": 7.9}, "RPBE against r²SCAN+rVV10": {"on_each_member's_sign": {"agree": 7, "disagree": 5, "too_close_to_tell": 1}, "on_each_pair's_order": {"agree": 65, "disagree": 4, "too_close_to_tell": 9}, "mean_difference": 0.527, "mean_absolute_difference_as_percent_of_the_mean_size": 74.1, "mean_absolute_difference_in_changes_between_members_as_percent_of_their_mean_size": 31.7}}}, {"quantity": "the adsorption energy, in eV", "methods_and_checks": [{"for": ["AlN(0001), with OH on three in four of the top Al atoms and H₂O on the rest; Al and OH", "GaAs(110), with one OH on each top Ga and one H on each top As; Ga and OH", "GaN(0001), with OH on three in four of the top Ga atoms and H₂O on the rest; Ga and OH", "aminated monoclinic HfO₂(001), with 3.8 bridging NH₂ and 3.8 bridging OH per nm²; Hf and OH", "amorphous Al₂O₃ with 7.2 OH per nm²; Al and OH", "amorphous HfO₂ with 6.7 OH per nm²; Hf and OH", "amorphous InGaZnO₄ with 6.9 OH per nm²; Ga and OH", "amorphous InGaZnO₄ with 6.9 OH per nm²; In and OH", "amorphous InGaZnO₄ with 6.9 OH per nm²; Zn and OH", "hydroxylated anatase TiO₂(001), with 4.7 terminal OH per nm²; Ti and OH", "hydroxylated monoclinic HfO₂(-111), with 2.3 terminal OH and 2.3 bridging OH per nm²; Hf and OH", "hydroxylated monoclinic HfO₂(-111), with 2.3 terminal OH, 2.3 bridging OH and 2.3 H₂O per nm²; Hf and OH", "hydroxylated monoclinic HfO₂(001), with 7.6 bridging OH per nm²; Hf and OH", "hydroxylated monoclinic ZrO₂(-111), with 4.5 bridging OH per nm²; Zr and OH", "hydroxylated monoclinic ZrO₂(001), with 7.5 bridging OH per nm²; Zr and OH", "hydroxylated α-Al₂O₃(0001), with 15.3 bridging OH per nm²; Al and OH", "hydroxylated α-Al₂O₃(0001), with 5.1 terminal OH and 5.1 bridging OH per nm²; Al and OH"], "about": "Plane-wave PAW DFT on slabs in the DFT code, with no zero-point terms. A learned potential proposed the structures, r²SCAN+rVV10 converged them, and any other method is a single point on those. This sort of step hasn't been checked against measurements. Where 17 saddles from the same search were set against experiments, mostly for small molecules on silicon and metals, r²SCAN+rVV10's energy from the gas was off by 0.38 eV on average (70% of their mean size), and too low in 16. RPBE has no dispersion term, so can put a state that dispersion binds, as it does a large adsorbed molecule, far too high. The methods' agreement is therefore also counted without it."}, {"for": ["TiN(111), with a full layer of O in the places of the next N, and H on one O in three; Ti and OH"], "about": "Plane-wave PAW DFT on slabs in the DFT code, with no zero-point terms. A learned potential proposed the structures, r²SCAN+rVV10 converged them, and any other method is a single point on those. This sort of step hasn't been checked against measurements. Where 17 saddles from the same search were set against experiments, mostly for small molecules on silicon and metals, r²SCAN+rVV10's energy from the gas was off by 0.38 eV on average (70% of their mean size), and too low in 16. In a related check of 14 measured bonds of H, O, Cl and I atoms to metals, r²SCAN+rVV10 overbound by a mean 12% (28% in the four with a halogen), where RPBE erred by 5%. RPBE has no dispersion term, so can put a state that dispersion binds, as it does a large adsorbed molecule, far too high. The methods' agreement is therefore also counted without it."}], "members": [{"member": "AlN(0001), with OH on three in four of the top Al atoms and H₂O on the rest; Al and OH", "note": "Its own record lists a doubt.", "r²SCAN+rVV10": -0.89, "HSE06-D3(BJ)": -0.82, "rev-vdW-DF2": -0.83, "RPBE": -0.47, "ωB97M-V": -0.72}, {"member": "GaAs(110), with one OH on each top Ga and one H on each top As; Ga and OH", "r²SCAN+rVV10": -0.89, "HSE06-D3(BJ)": -0.84, "rev-vdW-DF2": -0.84, "RPBE": -0.5, "ωB97M-V": -0.8}, {"member": "GaN(0001), with OH on three in four of the top Ga atoms and H₂O on the rest; Ga and OH", "note": "Its own record lists a doubt. Its path starts with one bond already parted, for which no saddle was located.", "r²SCAN+rVV10": -0.92, "HSE06-D3(BJ)": -0.85, "rev-vdW-DF2": -0.84, "RPBE": -0.41, "ωB97M-V": -0.73}, {"member": "TiN(111), with a full layer of O in the places of the next N, and H on one O in three; Ti and OH", "note": "Its own record lists a doubt.", "r²SCAN+rVV10": -0.68, "rev-vdW-DF2": -0.62, "RPBE": -0.35}, {"member": "aminated monoclinic HfO₂(001), with 3.8 bridging NH₂ and 3.8 bridging OH per nm²; Hf and OH", "note": "Its own record lists a doubt.", "r²SCAN+rVV10": -0.49, "HSE06-D3(BJ)": -0.41, "rev-vdW-DF2": -0.39, "RPBE": -0.07, "ωB97M-V": -0.38}, {"member": "amorphous Al₂O₃ with 7.2 OH per nm²; Al and OH", "note": "Its own record lists a doubt.", "r²SCAN+rVV10": -0.99, "HSE06-D3(BJ)": -0.95, "rev-vdW-DF2": -0.9, "RPBE": -0.62, "ωB97M-V": -0.9}, {"member": "amorphous HfO₂ with 6.7 OH per nm²; Hf and OH", "note": "Its own record lists a doubt.", "r²SCAN+rVV10": -0.97, "HSE06-D3(BJ)": -0.95, "rev-vdW-DF2": -0.91, "RPBE": -0.63, "ωB97M-V": -0.81}, {"member": "amorphous InGaZnO₄ with 6.9 OH per nm²; Ga and OH", "note": "Its own record lists a doubt.", "r²SCAN+rVV10": -0.97, "HSE06-D3(BJ)": -0.94, "rev-vdW-DF2": -0.93, "RPBE": -0.67, "ωB97M-V": -0.83}, {"member": "amorphous InGaZnO₄ with 6.9 OH per nm²; In and OH", "note": "Its own record lists a doubt. Its path starts with one bond already parted, for which no saddle was located. Its path starts after some of the surface's atoms have changed their bonds, whose barrier wasn't calculated.", "r²SCAN+rVV10": -0.97, "HSE06-D3(BJ)": -0.94, "rev-vdW-DF2": -0.93, "RPBE": -0.67, "ωB97M-V": -0.83}, {"member": "amorphous InGaZnO₄ with 6.9 OH per nm²; Zn and OH", "note": "Its own record lists a doubt.", "r²SCAN+rVV10": -0.97, "HSE06-D3(BJ)": -0.94, "rev-vdW-DF2": -0.93, "RPBE": -0.66, "ωB97M-V": -0.83}, {"member": "hydroxylated anatase TiO₂(001), with 4.7 terminal OH per nm²; Ti and OH", "note": "Its own record lists a doubt.", "r²SCAN+rVV10": -0.75, "HSE06-D3(BJ)": -0.71, "rev-vdW-DF2": -0.7, "RPBE": -0.44, "ωB97M-V": -0.63}, {"member": "hydroxylated monoclinic HfO₂(-111), with 2.3 terminal OH and 2.3 bridging OH per nm²; Hf and OH", "note": "Its own record lists a doubt. Its path starts with one bond already parted, for which no saddle was located.", "r²SCAN+rVV10": -0.77, "HSE06-D3(BJ)": -0.64, "rev-vdW-DF2": -0.61, "RPBE": -0.17, "ωB97M-V": -0.69}, {"member": "hydroxylated monoclinic HfO₂(-111), with 2.3 terminal OH, 2.3 bridging OH and 2.3 H₂O per nm²; Hf and OH", "r²SCAN+rVV10": -0.81, "HSE06-D3(BJ)": -0.78, "rev-vdW-DF2": -0.77, "RPBE": -0.47, "ωB97M-V": -0.71}, {"member": "hydroxylated monoclinic HfO₂(001), with 7.6 bridging OH per nm²; Hf and OH", "note": "Its own record lists a doubt.", "r²SCAN+rVV10": -0.79, "HSE06-D3(BJ)": -0.64, "rev-vdW-DF2": -0.68, "RPBE": -0.25, "ωB97M-V": -0.7}, {"member": "hydroxylated monoclinic ZrO₂(-111), with 4.5 bridging OH per nm²; Zr and OH", "note": "Its own record lists a doubt.", "r²SCAN+rVV10": -0.98, "HSE06-D3(BJ)": -0.85, "rev-vdW-DF2": -0.85, "RPBE": -0.38, "ωB97M-V": -0.9}, {"member": "hydroxylated monoclinic ZrO₂(001), with 7.5 bridging OH per nm²; Zr and OH", "r²SCAN+rVV10": -0.7, "HSE06-D3(BJ)": -0.66, "rev-vdW-DF2": -0.61, "RPBE": -0.28, "ωB97M-V": -0.59}, {"member": "hydroxylated α-Al₂O₃(0001), with 15.3 bridging OH per nm²; Al and OH", "note": "Its own record lists a doubt.", "r²SCAN+rVV10": -0.95, "HSE06-D3(BJ)": -0.89, "rev-vdW-DF2": -0.9, "RPBE": -0.57, "ωB97M-V": -0.84}, {"member": "hydroxylated α-Al₂O₃(0001), with 5.1 terminal OH and 5.1 bridging OH per nm²; Al and OH", "r²SCAN+rVV10": -0.92, "HSE06-D3(BJ)": -0.83, "rev-vdW-DF2": -0.84, "RPBE": -0.46, "ωB97M-V": -0.8}], "agreement": {"margin": 0.03, "all methods but RPBE": {"on_each_member's_sign": {"agree": 18, "disagree": 0}, "on_each_pair's_order": {"agree": 98, "disagree": 7, "too_close_to_tell": 48}}, "all methods": {"on_each_member's_sign": {"agree": 18, "disagree": 0}, "on_each_pair's_order": {"agree": 88, "disagree": 19, "too_close_to_tell": 46}}, "rev-vdW-DF2 against r²SCAN+rVV10": {"on_each_member's_sign": {"agree": 18, "disagree": 0}, "on_each_pair's_order": {"agree": 113, "disagree": 0, "too_close_to_tell": 40}, "mean_difference": 0.0739, "mean_absolute_difference_as_percent_of_the_mean_size": 8.6, "mean_absolute_difference_in_changes_between_members_as_percent_of_their_mean_size": 25.5}, "HSE06-D3(BJ) against r²SCAN+rVV10": {"on_each_member's_sign": {"agree": 17, "disagree": 0}, "on_each_pair's_order": {"agree": 98, "disagree": 1, "too_close_to_tell": 37}, "mean_difference": 0.0641, "mean_absolute_difference_as_percent_of_the_mean_size": 7.4, "mean_absolute_difference_in_changes_between_members_as_percent_of_their_mean_size": 31.3}, "ωB97M-V against r²SCAN+rVV10": {"on_each_member's_sign": {"agree": 17, "disagree": 0}, "on_each_pair's_order": {"agree": 91, "disagree": 0, "too_close_to_tell": 45}, "mean_difference": 0.12, "mean_absolute_difference_as_percent_of_the_mean_size": 13.8, "mean_absolute_difference_in_changes_between_members_as_percent_of_their_mean_size": 26.3}, "RPBE against r²SCAN+rVV10": {"on_each_member's_sign": {"agree": 18, "disagree": 0}, "on_each_pair's_order": {"agree": 101, "disagree": 10, "too_close_to_tell": 42}, "mean_difference": 0.408, "mean_absolute_difference_as_percent_of_the_mean_size": 47.6, "mean_absolute_difference_in_changes_between_members_as_percent_of_their_mean_size": 74.9}}}, {"quantity": "the reaction energy, in eV", "methods_and_checks": [{"for": ["AlN(0001), with OH on three in four of the top Al atoms and H₂O on the rest; Al and OH", "GaAs(110), with one OH on each top Ga and one H on each top As; Ga and OH", "GaN(0001), with OH on three in four of the top Ga atoms and H₂O on the rest; Ga and OH", "aminated monoclinic HfO₂(001), with 3.8 bridging NH₂ and 3.8 bridging OH per nm²; Hf and OH", "amorphous Al₂O₃ with 7.2 OH per nm²; Al and OH", "amorphous HfO₂ with 6.7 OH per nm²; Hf and OH", "amorphous InGaZnO₄ with 6.9 OH per nm²; Ga and OH", "amorphous InGaZnO₄ with 6.9 OH per nm²; In and OH", "amorphous InGaZnO₄ with 6.9 OH per nm²; Zn and OH", "hydroxylated anatase TiO₂(001), with 4.7 terminal OH per nm²; Ti and OH", "hydroxylated monoclinic HfO₂(-111), with 2.3 terminal OH and 2.3 bridging OH per nm²; Hf and OH", "hydroxylated monoclinic HfO₂(-111), with 2.3 terminal OH, 2.3 bridging OH and 2.3 H₂O per nm²; Hf and OH", "hydroxylated monoclinic HfO₂(001), with 7.6 bridging OH per nm²; Hf and OH", "hydroxylated monoclinic ZrO₂(-111), with 4.5 bridging OH per nm²; Zr and OH", "hydroxylated monoclinic ZrO₂(001), with 7.5 bridging OH per nm²; Zr and OH", "hydroxylated tetragonal SrTiO₃(001), SrO-ended, with 3.3 OH that bridge two Sr and 3.3 lattice OH per nm²; Sr and OH", "hydroxylated tetragonal SrTiO₃(001), SrO-ended, with 3.3 OH that bridge two Sr and 3.3 lattice OH per nm²; Ti and OH", "hydroxylated wurtzite ZnO(0001), with 5.6 bridging OH per nm²; Zn and OH", "hydroxylated α-Al₂O₃(0001), with 15.3 bridging OH per nm²; Al and OH", "hydroxylated α-Al₂O₃(0001), with 5.1 terminal OH and 5.1 bridging OH per nm²; Al and OH"], "about": "Plane-wave PAW DFT on slabs in the DFT code, with no zero-point terms. A learned potential proposed the structures, r²SCAN+rVV10 converged them, and any other method is a single point on those. This sort of step hasn't been checked against measurements. Where 17 saddles from the same search were set against experiments, mostly for small molecules on silicon and metals, r²SCAN+rVV10's energy from the gas was off by 0.38 eV on average (70% of their mean size), and too low in 16. RPBE has no dispersion term, so can put a state that dispersion binds, as it does a large adsorbed molecule, far too high. The methods' agreement is therefore also counted without it."}, {"for": ["TiN(111), with a full layer of O in the places of the next N, and H on one O in three; Ti and OH"], "about": "Plane-wave PAW DFT on slabs in the DFT code, with no zero-point terms. A learned potential proposed the structures, r²SCAN+rVV10 converged them, and any other method is a single point on those. This sort of step hasn't been checked against measurements. Where 17 saddles from the same search were set against experiments, mostly for small molecules on silicon and metals, r²SCAN+rVV10's energy from the gas was off by 0.38 eV on average (70% of their mean size), and too low in 16. In a related check of 14 measured bonds of H, O, Cl and I atoms to metals, r²SCAN+rVV10 overbound by a mean 12% (28% in the four with a halogen), where RPBE erred by 5%. RPBE has no dispersion term, so can put a state that dispersion binds, as it does a large adsorbed molecule, far too high. The methods' agreement is therefore also counted without it."}], "members": [{"member": "AlN(0001), with OH on three in four of the top Al atoms and H₂O on the rest; Al and OH", "note": "Its own record lists a doubt.", "r²SCAN+rVV10": -0.54, "HSE06-D3(BJ)": -0.49, "rev-vdW-DF2": -0.51, "RPBE": -0.63, "ωB97M-V": -0.5}, {"member": "GaAs(110), with one OH on each top Ga and one H on each top As; Ga and OH", "r²SCAN+rVV10": -0.4, "HSE06-D3(BJ)": -0.35, "rev-vdW-DF2": -0.38, "RPBE": -0.45, "ωB97M-V": -0.38}, {"member": "GaN(0001), with OH on three in four of the top Ga atoms and H₂O on the rest; Ga and OH", "note": "Its own record lists a doubt. It's to the lowest product found. The path's own is -0.29 eV in r²SCAN+rVV10.", "r²SCAN+rVV10": -0.35, "HSE06-D3(BJ)": -0.32, "rev-vdW-DF2": -0.33, "RPBE": -0.47, "ωB97M-V": -0.31}, {"member": "TiN(111), with a full layer of O in the places of the next N, and H on one O in three; Ti and OH", "note": "Its own record lists a doubt.", "r²SCAN+rVV10": -0.11, "rev-vdW-DF2": -0.08, "RPBE": -0.23}, {"member": "aminated monoclinic HfO₂(001), with 3.8 bridging NH₂ and 3.8 bridging OH per nm²; Hf and OH", "note": "Its own record lists a doubt.", "r²SCAN+rVV10": -0.32, "HSE06-D3(BJ)": -0.25, "rev-vdW-DF2": -0.28, "RPBE": -0.5, "ωB97M-V": -0.29}, {"member": "amorphous Al₂O₃ with 7.2 OH per nm²; Al and OH", "note": "Its own record lists a doubt. It's to the lowest product found, which is at another bond or site than the path. The path's own is -0.03 eV in r²SCAN+rVV10.", "r²SCAN+rVV10": -0.73, "HSE06-D3(BJ)": -0.68, "rev-vdW-DF2": -0.68, "RPBE": -0.76, "ωB97M-V": -0.7}, {"member": "amorphous HfO₂ with 6.7 OH per nm²; Hf and OH", "note": "Its own record lists a doubt. It's to the lowest product found, which is at another bond or site than the path. The path's own is -0.58 eV in r²SCAN+rVV10.", "r²SCAN+rVV10": -0.75, "HSE06-D3(BJ)": -0.72, "rev-vdW-DF2": -0.72, "RPBE": -0.79, "ωB97M-V": -0.73}, {"member": "amorphous InGaZnO₄ with 6.9 OH per nm²; Ga and OH", "note": "Its own record lists a doubt. It's to the lowest product found, which is at another bond or site than the path. The path's own is -0.34 eV in r²SCAN+rVV10. r²SCAN+rVV10 chose that product, and in RPBE the record's other one is lower.", "r²SCAN+rVV10": -0.39, "HSE06-D3(BJ)": -0.36, "rev-vdW-DF2": -0.35, "RPBE": -0.43, "ωB97M-V": -0.38}, {"member": "amorphous InGaZnO₄ with 6.9 OH per nm²; In and OH", "note": "Its own record lists a doubt. Its path starts after some of the surface's atoms have changed their bonds, whose barrier wasn't calculated.", "r²SCAN+rVV10": -0.44, "HSE06-D3(BJ)": -0.45, "rev-vdW-DF2": -0.46, "RPBE": -0.63, "ωB97M-V": -0.44}, {"member": "amorphous InGaZnO₄ with 6.9 OH per nm²; Zn and OH", "note": "Its own record lists a doubt. It's to the lowest product found, which is at another bond or site than the path. The path's own is +0.23 eV in r²SCAN+rVV10.", "r²SCAN+rVV10": -0.33, "HSE06-D3(BJ)": -0.28, "rev-vdW-DF2": -0.28, "RPBE": -0.34, "ωB97M-V": -0.31}, {"member": "hydroxylated anatase TiO₂(001), with 4.7 terminal OH per nm²; Ti and OH", "note": "Its own record lists a doubt. It's to the lowest product found. The path's own is +1.00 eV in r²SCAN+rVV10.", "r²SCAN+rVV10": -0.47, "HSE06-D3(BJ)": -0.42, "rev-vdW-DF2": -0.43, "RPBE": -0.53, "ωB97M-V": -0.46}, {"member": "hydroxylated monoclinic HfO₂(-111), with 2.3 terminal OH and 2.3 bridging OH per nm²; Hf and OH", "note": "Its own record lists a doubt. It's to the lowest product found, which is at another bond or site than the path. The path's own is -0.41 eV in r²SCAN+rVV10.", "r²SCAN+rVV10": -0.56, "HSE06-D3(BJ)": -0.52, "rev-vdW-DF2": -0.52, "RPBE": -0.71, "ωB97M-V": -0.53}, {"member": "hydroxylated monoclinic HfO₂(-111), with 2.3 terminal OH, 2.3 bridging OH and 2.3 H₂O per nm²; Hf and OH", "note": "It's to the lowest product found. The path's own is -0.33 eV in r²SCAN+rVV10.", "r²SCAN+rVV10": -0.5, "HSE06-D3(BJ)": -0.45, "rev-vdW-DF2": -0.46, "RPBE": -0.57, "ωB97M-V": -0.48}, {"member": "hydroxylated monoclinic HfO₂(001), with 7.6 bridging OH per nm²; Hf and OH", "note": "Its own record lists a doubt. It's to the lowest product found, which is at another bond or site than the path. The path's own is -0.24 eV in r²SCAN+rVV10.", "r²SCAN+rVV10": -0.46, "HSE06-D3(BJ)": -0.4, "rev-vdW-DF2": -0.43, "RPBE": -0.57, "ωB97M-V": -0.44}, {"member": "hydroxylated monoclinic ZrO₂(-111), with 4.5 bridging OH per nm²; Zr and OH", "note": "Its own record lists a doubt.", "r²SCAN+rVV10": -0.51, "HSE06-D3(BJ)": -0.53, "rev-vdW-DF2": -0.51, "RPBE": -0.7, "ωB97M-V": -0.47}, {"member": "hydroxylated monoclinic ZrO₂(001), with 7.5 bridging OH per nm²; Zr and OH", "note": "It's to the lowest product found, which is at another bond or site than the path. The path's own is -0.31 eV in r²SCAN+rVV10. The lowest product also has Zr99–O114 formed, and Zr97–O114 parted, which its energy includes.", "r²SCAN+rVV10": -0.5, "HSE06-D3(BJ)": -0.42, "rev-vdW-DF2": -0.46, "RPBE": -0.59, "ωB97M-V": -0.46}, {"member": "hydroxylated tetragonal SrTiO₃(001), SrO-ended, with 3.3 OH that bridge two Sr and 3.3 lattice OH per nm²; Sr and OH", "note": "Its own record lists a doubt. It's to the lowest product found. The path's own is -0.06 eV in r²SCAN+rVV10.", "r²SCAN+rVV10": -0.8, "HSE06-D3(BJ)": -0.75, "rev-vdW-DF2": -0.75, "RPBE": -0.82, "ωB97M-V": -0.79}, {"member": "hydroxylated tetragonal SrTiO₃(001), SrO-ended, with 3.3 OH that bridge two Sr and 3.3 lattice OH per nm²; Ti and OH", "note": "Its own record lists a doubt.", "r²SCAN+rVV10": -0.31, "HSE06-D3(BJ)": -0.22, "rev-vdW-DF2": -0.3, "RPBE": -0.55, "ωB97M-V": -0.31}, {"member": "hydroxylated wurtzite ZnO(0001), with 5.6 bridging OH per nm²; Zn and OH", "note": "Its own record lists a doubt. Its path starts after some of the surface's atoms have changed their bonds, whose barrier wasn't calculated. It's to the lowest product found, which is at another bond or site than the path. The path's own is -0.45 eV in r²SCAN+rVV10.", "r²SCAN+rVV10": -0.5, "HSE06-D3(BJ)": -0.48, "rev-vdW-DF2": -0.47, "RPBE": -0.58, "ωB97M-V": -0.5}, {"member": "hydroxylated α-Al₂O₃(0001), with 15.3 bridging OH per nm²; Al and OH", "note": "Its own record lists a doubt. It's to the lowest product found, which is at another bond or site than the path. The path's own is -0.68 eV in r²SCAN+rVV10.", "r²SCAN+rVV10": -0.74, "HSE06-D3(BJ)": -0.66, "rev-vdW-DF2": -0.7, "RPBE": -0.83, "ωB97M-V": -0.69}, {"member": "hydroxylated α-Al₂O₃(0001), with 5.1 terminal OH and 5.1 bridging OH per nm²; Al and OH", "r²SCAN+rVV10": -0.53, "HSE06-D3(BJ)": -0.49, "rev-vdW-DF2": -0.5, "RPBE": -0.56, "ωB97M-V": -0.5}], "agreement": {"margin": 0.03, "all methods but RPBE": {"on_each_member's_sign": {"agree": 21, "disagree": 0}, "on_each_pair's_order": {"agree": 165, "disagree": 0, "too_close_to_tell": 45}}, "all methods": {"on_each_member's_sign": {"agree": 21, "disagree": 0}, "on_each_pair's_order": {"agree": 149, "disagree": 12, "too_close_to_tell": 49}}, "rev-vdW-DF2 against r²SCAN+rVV10": {"on_each_member's_sign": {"agree": 21, "disagree": 0}, "on_each_pair's_order": {"agree": 172, "disagree": 0, "too_close_to_tell": 38}, "mean_difference": 0.0305, "mean_absolute_difference_as_percent_of_the_mean_size": 6.6, "mean_absolute_difference_in_changes_between_members_as_percent_of_their_mean_size": 9.5}, "HSE06-D3(BJ) against r²SCAN+rVV10": {"on_each_member's_sign": {"agree": 20, "disagree": 0}, "on_each_pair's_order": {"agree": 153, "disagree": 0, "too_close_to_tell": 37}, "mean_difference": 0.0445, "mean_absolute_difference_as_percent_of_the_mean_size": 9.4, "mean_absolute_difference_in_changes_between_members_as_percent_of_their_mean_size": 17.8}, "ωB97M-V against r²SCAN+rVV10": {"on_each_member's_sign": {"agree": 20, "disagree": 0}, "on_each_pair's_order": {"agree": 152, "disagree": 0, "too_close_to_tell": 38}, "mean_difference": 0.023, "mean_absolute_difference_as_percent_of_the_mean_size": 4.5, "mean_absolute_difference_in_changes_between_members_as_percent_of_their_mean_size": 10.3}, "RPBE against r²SCAN+rVV10": {"on_each_member's_sign": {"agree": 21, "disagree": 0}, "on_each_pair's_order": {"agree": 155, "disagree": 10, "too_close_to_tell": 45}, "mean_difference": -0.0952, "mean_absolute_difference_as_percent_of_the_mean_size": 19.5, "mean_absolute_difference_in_changes_between_members_as_percent_of_their_mean_size": 38.8}}}]}